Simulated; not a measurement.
{"what": "Modifying a surface, as before an etch: added H, on diamond(111), with one H on each top C atom", "coverage": "12 H atoms in the cell, which is 13.7 per nm², or 3/4 for each (1×1) cell of the unreconstructed face", "series": "The coverage changes, through 2, 4, 6, 8 and 12 in the cell.", "method": "Plane-wave PAW DFT in our DFT code, with a smooth cutoff centred on 570 eV, a Γ-centred 3×3 mesh, a dipole correction, and Gaussian smearing of 0.02 eV, extrapolated to zero. Slabs and gases were relaxed in r²SCAN+rVV10. RPBE, rev-vdW-DF2 and HSE06 are single points on the r²SCAN+rVV10 structures and lattice, and of those only rev-vdW-DF2 has dispersion. The cell keeps the untreated lattice, so a modified layer can be strained. Energies have no zero-point, thermal or spin–orbit terms, and none is a barrier. Each slab's energy had a search for lower electronic states, spin-polarised ones included (a lighter one in HSE06). Each gas is the lowest of a few shapes, in each functional's own lowest spin, which needn't be the measured ground state.", "starting_surface": "C₉₆H₃₂, over 87.7 Å². The slab was cut from the bulk crystal, with 3 bilayers and an H-capped back. The lowest bilayer and its H are held.", "search": "Basin hopping with short anneals, on the learned potentials PET-MAD-XS and PET-MAD-S (1.6), which have no spin, tried 16,129 structures, with the added atoms on the surface, in its bonds and beneath it. From the lowest, 200 more were tried on another learned potential. In at least one round the lowest there didn't count, as part of its layer had come off or stood too high. The surface's own atoms could move, but none was added or lost. A structure didn't count if a molecule had come off (but for a hydride that hydrogen bonds hold), if two like added atoms had bonded, if one lay among the held atoms, or if it stood over 6 Å above the starting top. DFT calculated 20 of them and relaxed 8, with PET-MAD-S choosing the optimiser's steps. DFT ranked them without spin, apart from the few that had a search for lower states, and then tried 8 of the others again with spin. The lowest in this cell needn't be the real surface's form, nor one that it can reach.", "known_errors": "This kind's check against measurements passed for structures, and missed for energies and levels. In r²SCAN+rVV10, 25 bond lengths of adatoms on metals, Si and Ge were off by a mean 1.3% (0.03 Å), and the commonest site was right in all 30 layers, though for I on Ni(100) the lowest structure was a rebuilt one, and not the measured overlayer. It overbound H, O, Cl and I on metals by a mean 12% of the bond to the free atom (0.41 eV in 14 cases, against a mark of 8%), and by 28% in the four with a halogen. On those 14, rev-vdW-DF2 erred by 12% and RPBE by 5%. They take the lowest calculated coverage, which can be below the measured one. In r²SCAN+rVV10, eight changes of a work function, ionisation energy or electron affinity were off by a mean 38% (0.51 eV, against a mark of 25%), and 11 of 12 measured signs were right. The largest error was 87% (2.6 eV), for O on diamond, where the search found a rebuilt layer that the real surface needn't have. No binding energy was checked on a semiconductor. Against nine measured enthalpies of reactions among main-group gases, the bare electronic energies were off by a mean 2% (0.16 eV) in r²SCAN+rVV10, 8% in RPBE, 5% in rev-vdW-DF2 and 2% in HSE06. Against four of tungsten's fluorides, which also lack spin–orbit coupling, r²SCAN+rVV10 overbound by a mean 7% (0.9 eV). Removal energies haven't been checked against measurements, and aren't etch rates. They can jump by several eV between coverages, with how well the hole heals. Of about 1,600 whose remaining atoms another calculation also reached, a fifth were over 10% lower with the rest in its lowest known form. RPBE's removal energies can be far below the others'. In one test each on Si, TiN and HfO₂, relaxing the slabs in RPBE at its own volume raised them by 1, 5 and 19% (up to 0.65 eV), which closed under a fifth of that difference. A second search, twice as hard and from another seed, ended over 0.05 eV a cell above or below the first in 3 of 78 plain overlayers, and in 33 of 76 rebuilt layers. Those 33 differed by a median 3% of the mean reaction energy (0.04 eV), and four by over 10%. On the same structures and one k-point, VASP differed from our DFT code by a mean 0.7% in both 173 reaction energies (0.01 eV) and 100 removal energies (0.03 eV). Lower structures can still have been missed. A rebuilt layer's shift of levels depends on the structure that its search ended in, which all the methods share. In 76 such layers a second search moved it by a mean 22% (0.24 eV) in r²SCAN+rVV10, and by up to 2 eV, with a change of sign. It moved 78 plain overlayers' shifts by a mean 4%, and seven of those by 0.05 to 0.5 eV.", "lowest_structure_in_r²SCAN+rVV10": "Back bonds broken in the cell: 34. Added atoms that lie beneath a neighbour: 3. Atoms other than H, N, O, S and halogens that lie over 1.2 Å from the starting places that they best match: 25 C (up to 5.9 Å; 23 lifted by over 1.5 Å, and at most 5.4). With so many moved, another matching of the atoms could give far fewer broken and new bonds. New bonds among the surface's own atoms: 18 C–C.", "reaction_energies_eV (negative is downhill)": [{"reaction": "1/2 H₂(g) → H(surface)", "mean_from_the_starting_surface": {"r²SCAN+rVV10": 0.13, "RPBE": -0.16, "rev-vdW-DF2": 0.21, "HSE06": 0.08}, "methods_on_its_sign": "they disagree, though the two with dispersion agree", "mean_from_8_to_12_in_the_cell": {"r²SCAN+rVV10": -0.27, "RPBE": -1.09, "rev-vdW-DF2": -0.15, "HSE06": -0.48}}, {"reaction": "H(g) → H(surface)", "mean_from_the_starting_surface": {"r²SCAN+rVV10": -2.21, "RPBE": -2.45, "rev-vdW-DF2": -2.22, "HSE06": -2.19}, "methods_on_its_sign": "they agree"}], "taking_off_an_atom": {"about": "The energy to take one atom of the surface into the gas, alone or with ligands from within 5 Å. PET-MAD-S ranked up to 12 unlike atoms that have enough within that reach, mostly with only their own and the nearest others, and DFT relaxed what the easiest of those left behind. That had no further search, so each value is an upper bound on its reaction's energy in this cell. A lone atom was taken from a modified site. Bonds and moves are net changes, since a like atom can drop into the hole. Only these products were tried.", "from_this_surface": [{"leaves_as": "CH₂(g)", "its_unpaired_electrons_in_r²SCAN+rVV10": 2, "energy_eV": {"r²SCAN+rVV10": 6.48, "RPBE": 6.23, "rev-vdW-DF2": 6.89, "HSE06": 6.68}, "methods_on_the_sign": "they agree", "bonds_cut": {"C–C": 2}, "its_ligands": "It had 2 of its 2 ligands already.", "atoms_tried": 9, "largest_move_of_the_rest_Å": 2.17}, {"leaves_as": "CH₄(g)", "its_unpaired_electrons_in_r²SCAN+rVV10": 0, "energy_eV": {"r²SCAN+rVV10": 4.08, "RPBE": 3.03, "rev-vdW-DF2": 3.78, "HSE06": 4.2}, "methods_on_the_sign": "they agree", "bonds_cut": {"C–H": 2, "C–C": 2}, "its_ligands": "It had 2 of its 4 ligands, and took 2 from other atoms.", "atoms_tried": 9, "largest_move_of_the_rest_Å": 0.6}], "from_the_starting_surface": [{"leaves_as": "CH(g)", "its_unpaired_electrons_in_r²SCAN+rVV10": 1, "energy_eV": {"r²SCAN+rVV10": 11.48, "RPBE": 10.68, "rev-vdW-DF2": 11.51, "HSE06": 11.79}, "methods_on_the_sign": "they agree", "bonds_cut": {"C–C": 3}, "its_ligands": "It had 1 of its 1 ligand already.", "atoms_tried": 2, "largest_move_of_the_rest_Å": 0.11}]}, "the_modified_layer": {"about": "All in r²SCAN+rVV10, as means over each group. For the surface's own atoms, two numbers are the values before and after the modification. Bonds are judged by distance. A back bond joins two of the starting surface's atoms, other than H and terminal groups, and counts as broken once it's 25% longer or another atom has gone into it. ICOHP (more negative for a stronger covalent bond, and not a bond energy) and the bond order ICOBI come from our DFT code's own, still provisional projection, and compare only between bonds of the same elements. Bader's charges are left out where their basins are in doubt. Löwdin's depend on the projection, and show only trends.", "added_atoms": [{"atoms": "9 H, bonded to 1 C", "height_over_those_Å": 0.76, "Bader_charge_e": -0.02, "Löwdin_charge_e": 0.17, "H–C": {"length_Å": 1.094, "ICOHP_eV": -8.27, "ICOBI": 0.91}}, {"atoms": "3 H, bonded to 1 C, with at least one of those over 0.6 Å above it", "height_over_those_Å": -0.86, "Bader_charge_e": -0.02, "Löwdin_charge_e": 0.17, "H–C": {"length_Å": 1.098, "ICOHP_eV": -8.05, "ICOBI": 0.92}}], "lowest_and_highest_added_atom_over_the_starting_top_Å": [-2.07, 4.77], "mean_distance_to_the_nearest_like_added_atom_Å": {"H": 2.09}, "the_surface's_atoms": [{"atoms": "4 C, bonded to 1 H of the added atoms", "rise_Å": 0.0, "Bader_charge_e": [0.01, 0.02], "change_of_Löwdin_charge_e": -0.15, "back_bonds_an_atom": {"before": 4.0, "kept": 2.8, "broken": 1.2, "new": {"C": 0.2}}, "kept_back_bonds": {"to": "C", "length_Å": [1.539, 1.534], "ICOHP_eV": [-10.64, -10.91], "ICOBI": [0.951, 0.971]}}, {"atoms": "2 lifted C, bonded to 1 H of the added atoms", "rise_Å": 5.05, "Bader_charge_e": [0.02, 0.06], "change_of_Löwdin_charge_e": -0.13, "back_bonds_an_atom": {"before": 3.5, "kept": 1.5, "broken": 2.0, "new": {"C": 1.0}}, "kept_back_bonds": {"to": "C", "length_Å": [1.532, 1.519], "ICOHP_eV": [-10.78, -10.88], "ICOBI": [0.967, 0.998]}}, {"atoms": "3 lifted C, bonded to 2 H of the added atoms", "rise_Å": 5.27, "Bader_charge_e": [0.02, 0.06], "change_of_Löwdin_charge_e": -0.3, "back_bonds_an_atom": {"before": 4.0, "kept": 1.0, "broken": 3.0, "new": {"C": 1.0}}, "kept_back_bonds": {"to": "C", "length_Å": [1.532, 1.52], "ICOHP_eV": [-10.78, -10.86], "ICOBI": [0.967, 1.002]}}], "broken_back_bonds_in_the_cell": 34}, "levels_eV": {"about": "The edges are the highest filled and lowest empty levels on the mesh, from the vacuum over the top face. The whole slab's are often states of its untreated back, so the upper half's take only levels with a third or more of their weight above about the starting slab's middle, and can jump by 1 eV or more as a level crosses that share. They are a thin slab's, which may be surface states, and aren't the bulk's ionisation energy or electron affinity.", "edges": {"r²SCAN+rVV10": {"before": {"whole_slab": [-3.81, -0.7], "upper_half": [-3.81, -0.7]}, "after": {"whole_slab": [-3.99, -2.48], "upper_half": [-4.04, -2.48]}}, "HSE06": {"before": {"whole_slab": [-4.24, -0.72], "upper_half": [-4.24, -0.72]}, "after": {"whole_slab": [-4.22, -2.29], "upper_half": [-4.22, -2.29]}}}, "rise_of_the_vacuum_level_over_the_held_atoms'_potential": {"r²SCAN+rVV10": -0.07, "RPBE": -0.03, "rev-vdW-DF2": -0.1, "HSE06": -0.04}}, "other_structures": {"others_that_r²SCAN+rVV10_relaxed_to_within_0.01_to_0.2_eV_a_cell": 1}, "structure": {"about": "Relaxed in r²SCAN+rVV10, in Cartesian Å, and without its 48 deepest atoms.", "cell": [[10.062, 0.0, 0.0], [-5.031, 8.714, 0.0], [0.0, 0.0, 26.0]], "added": ["H 3.06 8.38 13.57", "H 1.77 6.21 13.54", "H -0.88 1.95 13.31", "H 0.37 4.12 13.30", "H 4.27 6.21 13.16", "H 1.54 6.35 11.80", "H -0.85 1.90 11.55", "H 0.40 4.11 11.54", "H 7.42 3.20 7.37", "H 5.99 0.69 7.36", "H 0.03 5.79 6.74", "H 7.62 1.41 6.73"], "others": ["H 1.57 2.00 13.39", "H -4.62 8.55 13.39", "H 2.85 4.07 13.34", "C 3.50 8.14 12.60", "C 2.22 5.96 12.57", "C 9.90 0.09 12.48", "C 1.07 2.28 12.45", "C -0.29 1.60 12.45", "C 2.32 4.45 12.45", "C 0.95 3.79 12.44", "C 3.57 6.63 12.42", "H 2.83 8.55 11.84", "C 1.92 1.78 11.30", "C -4.39 8.32 11.30", "C 3.11 4.00 11.24", "C 4.11 6.34 11.02", "C 1.69 0.48 10.79", "C 2.89 2.66 10.74", "C 5.40 7.09 10.71", "C 4.04 4.86 10.65", "H 3.38 6.80 10.33", "C 2.46 0.03 9.67", "C 6.19 6.60 9.63", "C 3.66 2.23 9.61", "C 4.85 4.42 9.57", "C -2.84 7.45 9.11", "C 3.44 0.89 9.09", "C 5.91 5.32 9.05", "C 4.62 3.13 9.05", "H 6.35 2.14 8.76", "C 5.60 2.57 8.07", "C 6.60 4.97 7.87", "C 4.05 0.49 7.87", "C -2.24 7.10 7.86", "C 6.43 3.60 7.25", "C 5.13 1.34 7.25", "C -2.64 5.89 7.22", "C -1.38 8.05 7.21", "H 3.74 3.65 6.75", "H 1.26 3.63 6.74", "H 2.52 5.81 6.74", "H 0.01 1.45 6.74", "H 3.78 7.98 6.74", "H 2.45 1.49 6.73", "H -1.16 3.64 6.73", "H 1.29 7.90 6.73", "H 4.96 5.85 6.73", "H -3.85 8.03 6.72", "C 6.29 3.63 5.70", "C 5.03 1.45 5.70", "C -2.51 5.81 5.70", "C -1.25 7.98 5.70", "C 3.77 3.63 5.65", "C 0.01 5.80 5.64", "C 1.26 3.63 5.64", "C 2.50 1.46 5.64", "C 2.52 5.81 5.64", "C 7.56 1.44 5.64", "C 5.01 5.82 5.64", "C 0.00 1.45 5.64", "C 3.77 7.99 5.64", "C -1.24 3.63 5.63", "C 1.27 7.97 5.63", "C -3.79 8.00 5.63", "C 6.29 2.18 5.18", "C -2.51 4.36 5.18", "C -1.25 6.53 5.18", "C 0.00 8.71 5.17", "C 3.77 2.18 5.17", "C 5.03 4.36 5.17", "C 2.51 0.01 5.16", "C 6.28 6.54 5.16", "C 2.52 4.36 5.15", "C 2.52 8.71 5.15", "C -1.25 2.18 5.15", "C 1.25 2.18 5.15", "C 0.01 4.36 5.15", "C 1.26 6.53 5.15", "C 3.77 6.54 5.14", "C 10.05 0.00 5.14"]}, "second_code": {"method": "r²SCAN+rVV10 single points on the same structures, in our DFT code and in VASP (600 eV), in eV. Both use one k-point, so they compare the codes and aren't converged values.", "1/2 H₂(g) → H(surface)": {"our DFT code": 0.17, "VASP": 0.18}, "taking off CH₄(g)": {"our DFT code": 4.33, "VASP": 4.34}}, "run_times": ["r²SCAN+rVV10 relaxation of the starting surface in our DFT code, with other functionals' single points (128 atoms): 671 s on 16 vCPUs (AMD EPYC 9755).", "r²SCAN+rVV10 relaxations of a gas in our DFT code, with other functionals' single points, 5 runs (1 to 5 atoms): 29 to 1,543 s each on 8 vCPUs (AMD EPYC).", "relaxations with the treatment undone, on the learned potential PET-MAD-S (1.6): 51 s on 16 vCPUs (AMD EPYC 9755).", "r²SCAN+rVV10 relaxations of the surfaces that products leave behind, in our DFT code, with other functionals' single points, 2 runs (126 to 135 atoms): 3,069 to 6,792 s each on 16 vCPUs (Intel Xeon 6975P-C, Intel Xeon Platinum 8488C).", "HSE06 single points in our DFT code, from r²SCAN+rVV10's states, 2 runs (128 to 135 atoms): 67 to 85 s each on one H100.", "a look for atoms to remove, on the learned potential PET-MAD-S (1.6): 130 s on 16 vCPUs (AMD EPYC 9755).", "basin hopping on the learned potentials PET-MAD-XS and PET-MAD-S (1.6), 2 runs (140 atoms): 3,334 to 3,923 s each on 16 vCPUs (AMD EPYC).", "relaxations with a learned potential, and not DFT (140 atoms): 23 s on one shared H100.", "r²SCAN+rVV10 relaxations of a coverage's candidates in our DFT code, with other functionals' single points, 2 runs (140 atoms): 2,007 to 2,482 s each on 16 vCPUs (AMD EPYC 9755).", "single point with r²SCAN+rVV10 in our DFT code, 3 runs (128 to 140 atoms): 71 to 542 s each on 16 vCPUs (AMD EPYC 9755, Intel Xeon Platinum 8488C)."]}